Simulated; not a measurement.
{"fragment": "Al(C2H5)Br2", "formula": "AlC2H5Br2", "face": "D0₂₃-ZrAl₃(110)", "about": "Part of a network of reactions for the thermal atomic layer deposition of ZrAl3 on itself. The slab was cut from the crystal at rev-vdW-DF2's lattice (a = 4.007, c = 17.296 Å), and is 8.6 Å thick, with its lowest 57% of atoms held and Al outermost. In rev-vdW-DF2 it had the lowest surface energy of 26 endings of 5 low-index faces that aren't polar, each in its smallest cell, at chemical potentials midway between those of the film's equilibria with its two neighbouring solids. In rev-vdW-DF2's tests of this slab with Cl, CO and an adatom, a finer k-mesh than the energies' moved an energy of adsorption by up to 0.03 eV (1.9%), a wider cell (where the site was the same) by 0.01 eV (0.7%), and more held layers by 0.05 eV (3.6%), where the percentages are of those energies' mean size. The film is taken to be this form of the crystal, though it may grow in another, or be amorphous.", "method": "Plane-wave PAW DFT. rev-vdW-DF2 made the structures and vibrations, from starts that learned potentials proposed, and r²SCAN+rVV10, optB88-vdW and RPBE are single points on those structures. optB88-vdW is close kin to rev-vdW-DF2, so their agreement shows little, and RPBE has no dispersion, so it binds large fragments too weakly. A star marks what is adsorbed. Each fragment is alone in its cell on a clean face, where a film that grows is crowded and rough. Energies are electronic, with no zero-point energy unless they say so. The slab is Al66Zr18, with its lowest 48 atoms held, in a cell of 1.47 nm² by 27.5 Å, with a dipole correction. Its k-mesh is 2×2 shifted for structures and 3×3 shifted for energies, which are extrapolated from a Gaussian smearing of 0.2 eV. Each energy had a search for lower electronic states. rev-vdW-DF2's also tested for a magnet, and the other methods have spin only where it found one. Free molecules and solids were relaxed in rev-vdW-DF2 too, in cells and meshes of their own, and each method has one cutoff for them and the slab. Atoms count as bonded within 1.22 times the sum of their covalent radii plus 0.1 Å, and hollows of different stacking aren't told apart. Wavenumbers are with the slab held still, so by the reduced mass the stretch of a bond to one of its atoms is too low, by up to about half where that atom is much the lighter.", "search": "The learned potential PET-MAD relaxed 112 starts, which were made by docking it at random sites. It then tried 96 changes to the lowest. Another learned potential relaxed 144 more starts. DFT relaxed 5 of the proposed structures.", "known_errors": ["Against 9 binding energies of H, O and small molecules on Ru, Rh and Ir, derived from measurements, the mean absolute error was 0.33 eV (29% of the mean size) in rev-vdW-DF2, 0.49 (43%) in r²SCAN+rVV10, 0.33 (29%) in optB88-vdW and 0.29 (25%) in RPBE. In rev-vdW-DF2, all of them were too strong. RPBE's error is mostly that of NH₃ and two alkanes, which it binds too weakly or not at all. In rev-vdW-DF2, 7 differences between them of over 0.2 eV (0.61 on average) were 25% off, and 100% had the right sign. So rev-vdW-DF2 missed our pass mark (0.2 eV and 25%, with differences under 50% off and 85% right in sign). Trends between faces are barely tested. No measured case had a halogen, a precursor or a large ligand, or was on Mo or a compound.", "In all 26 whole reactions that were checked against tabulated enthalpies (of metal halides, carbonyls and RuO₄), all four methods put the way from the gaseous precursor to the film too far uphill, by a mean 1.6 to 1.9 eV a molecule (47% to 57% of the mean size). Their spread doesn't show this error, and how it's shared among the steps is unknown.", "A random 75 early fragments were searched again, about three times as hard and from another seed. In rev-vdW-DF2 that found a state over 0.1 eV lower (3% of a mean formation energy) in 6 of them, by at most 0.8 eV. The larger ones among them had had about 50 to 65 starts on PET-MAD, where later ones have 112."], "first_starts_that_became_something_else_on_PET-MAD": {"Al(C2H5)Br* + Br*": 10, "AlBr2* + C2H5*": 2, "Al(C2H5)* + 2 Br*": 1}, "adsorption_energy_eV": {"reaction": "Al(C2H5)Br2(g) → Al(C2H5)Br2*", "rev-vdW-DF2": -2.1, "r²SCAN+rVV10": -2.2, "optB88-vdW": -2.09, "RPBE": -1.09, "range": "1.11 eV, 59% of their mean size (0.11 eV without RPBE)", "signs": "agree"}, "formation_energy_eV": {"reaction": "Al(solid) + 2 HBr(g) + 2 CH4(g) → Al(C2H5)Br2* + 2.5 H2(g)", "rev-vdW-DF2": -2.84, "r²SCAN+rVV10": -2.86, "optB88-vdW": -3.08, "RPBE": -1.59, "range": "1.49 eV, 57% of their mean size (0.24 eV without RPBE)", "signs": "agree"}, "desorption": {"about": "Whole, by detailed balance with an ideal gas, assuming that every collision sticks with no barrier, on 15 sites a nm². It may react sooner. The adsorbate's atoms vibrate harmonically on a rigid slab, with imaginary modes and those under 50 cm⁻¹ raised to that, which understates the entropy of what is loosely bound.", "°C": [200, 300, 400], "rev-vdW-DF2_zero_point_change_on_adsorbing_eV": -0.01, "free_energy_of_adsorption_at_10_Pa_eV": {"rev-vdW-DF2": [-0.72, -0.45, -0.17], "r²SCAN+rVV10": [-0.82, -0.54, -0.27], "optB88-vdW": [-0.71, -0.44, -0.16], "RPBE": [0.29, 0.56, 0.84]}, "log10_rate_constant_per_s": {"rev-vdW-DF2": [-4.0, -0.2, 2.4], "r²SCAN+rVV10": [-5.0, -1.1, 1.6], "optB88-vdW": [-3.8, -0.1, 2.5], "RPBE": [6.8, 8.6, 9.9], "range": [11.8, 9.7, 8.3], "range_without_RPBE": [1.2, 1.0, 0.9]}}, "in_rev-vdW-DF2": {"bonded": "Al to 4 Al and 1 Zr; Br to 1 Al (×2)", "bonds_to_the_slab_Å": {"Al1–Zr(s)": [2.92], "Al1–Al(s)": [2.94, 3.05, 3.09, 3.17], "Br2–Al(s)": [2.53], "Br3–Al(s)": [2.47]}, "own_bonds_Å": {"Al1–Br2": 2.56, "Al1–Br3": 2.68, "Al1–C4": 1.99, "C4–C7": 1.53}, "bader_charge_e": -1.09, "bader_charges_e": {"Al1": 1.25, "Br2": -0.82, "Br3": -0.8, "C4": -0.64, "C7": 0.02}, "work_function_eV": {"clean": 4.21, "with_it": 4.47}, "d_band_centre_of_the_bonded_atoms_when_clean_eV": 1.24, "largest_move_of_a_slab_atom_Å": 0.15, "wavenumbers_cm-1": "32 36 45 66 79 97 111 121 131 153 184 215 248 271 559 597 896 930 989 1160 1208 1353 1382 1430 1450 2896 2900 2938 2959 2966", "poses_and_their_eV_above_it_on_the_structures_mesh": [["Al to 4 Al and 1 Zr; Br to 1 Al (×2)", 0.0], ["Al to 2 Al and 1 Zr; Br to 1 Al (×2)", 0.02], ["Al to 4 Al and 1 Zr; Br to 1 Al (×2)", 0.02]], "structure_Å": "Al1 0.00 0.00 1.47; Br2 -0.50 2.35 2.35; Br3 2.48 -0.05 2.50; C4 -0.77 -1.09 2.95; H5 -0.47 -0.57 3.88; H6 -0.25 -2.06 2.97; C7 -2.28 -1.31 2.92; H8 -2.84 -0.36 2.89; H9 -2.59 -1.89 2.03; H10 -2.64 -1.86 3.81; Zr(s) 0.06 -0.07 -1.45; Al(s) 2.53 -0.55 0.08; Al(s) 0.56 -2.59 -0.04; Al(s) -2.56 0.47 -0.34; Al(s) -0.52 2.57 -0.17"}, "run_times": ["a search for a fragment's poses with the learned potential PET-MAD (94 atoms): 834 s on 16 vCPUs (Intel Xeon).", "relaxations with a learned potential, and not DFT (94 atoms): 25 s on one shared H100.", "rev-vdW-DF2 relaxation of a slab, 6 runs (84 to 94 atoms): 34 to 218 s each on 16 vCPUs (AMD EPYC, Intel Xeon).", "rev-vdW-DF2 single point on a slab, with a search for lower electronic states, 4 runs (84 to 94 atoms): 20 to 385 s each on 16 vCPUs (AMD EPYC).", "r²SCAN+rVV10 single point on a slab, with a search for lower electronic states, 2 runs (84 to 94 atoms): 112 to 138 s each on 16 vCPUs (AMD EPYC).", "optB88-vdW single point on a slab, with a search for lower electronic states, 2 runs (84 to 94 atoms): 46 to 71 s each on 16 vCPUs (AMD EPYC).", "RPBE single point on a slab, with a search for lower electronic states, 2 runs (84 to 94 atoms): 30 to 46 s each on 16 vCPUs (AMD EPYC).", "rev-vdW-DF2 force constants of an adsorbate by finite differences in the DFT code, 2 runs (94 atoms): 432 to 499 s each on 16 vCPUs (AMD EPYC)."]}